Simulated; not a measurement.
{"formula": "CoTi2Se4", "space_group": "C2/m", "property": "altermagnetism and spin splitting", "method": {"name": "r²SCAN", "program": "dft", "known_error": "Its classing of a given order agreed with a second analysis for all 137 antiferromagnets in our tests, so it is as sure as the calculated order and structure."}, "notes": ["These values belong to the calculated collinear order, which may well not be the real one, and another order would have others.", "The remaining notes are on the crystal's structure and ground state.", "Without a U, r²SCAN can turn an insulating sulfide or selenide with moments into a metal, as r²SCAN did GaV₄S₈ in our tests, though most such metals had no gap in HSE06 either.", "r²SCAN can give a metal moments that are too large, or that the real one lacks, and can choose the wrong order.", "r²SCAN puts the magnetic metals Cr, Fe and Co too low in energy beside many of their compounds, so this crystal's energy above the hull may be too high."], "values": {"is_altermagnet": false, "largest_spin_moment_within_a_sphere_μB": 1.84}, "structure": {"cell": {"a": 13.381, "b": 3.599, "c": 6.224, "beta": 117.61}, "sites": [["Co", "2a", 0, 0, 0], ["Ti", "4i", 0.2494, 0, 0.2649], ["Se", "4i", 0.1181, 0, 0.4538], ["Se", "4i", 0.3757, 0, 0.0429]], "relaxed_in": "r²SCAN", "starting_structure": "a calculated one from the Materials Project"}, "ground_state": {"method": "r²SCAN", "program": "dft", "energy_above_hull_meV_per_atom": 25, "magnetic_order": "antiferromagnetic"}, "notes_on_the_results": {"notes": ["In the calculated order, spins are opposed in all of the Co–Co pairs at 3.60 Å. The real crystal's pattern can be another.", "It isn't an altermagnet, since a translation takes one spin's atoms to the other's, which makes the two spins' bands the same at every k-point. None of the orders that were searched is one."]}}